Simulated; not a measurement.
{"formula": "PrCrTeO6", "space_group": "P-31c", "property": "a calculation that gave no result", "of": {"calculation": "a search for hops corrected by DFT", "settings": {"ion": "Pr", "by": "interstitial", "directions": 1}}, "method": {"name": "a search for hops corrected by DFT, for the crystal as relaxed in r²SCAN+U (U = 1 eV on Cr)", "program": "UPET 0.3.1, and our DFT code"}, "notes": ["The remaining notes are on the crystal's structure and ground state.", "Pr is calculated as trivalent, with its 4f electrons held in the core, so their moment and levels are left out. Its PAW file is pslibrary's, regenerated with an added f projector that was set by agreement with VASP.", "Pr's filled 4f level can really lie above the anions' bands, and narrow the gap greatly.", "In our tests on oxides, the gap in r²SCAN with a U missed measured ones by 0.5 eV on average, and was about as often too wide as too narrow.", "The ground state's values with spin–orbit coupling are our DFT code's without it, plus the changes that VASP finds in r²SCAN+U, since our DFT code can't add it with our PAW files that hold 4f electrons in the core.", "r²SCAN+U can choose the wrong magnetic order, or give one to a crystal that really has none."], "structure": {"cell": {"a": 5.167, "c": 10.298}, "sites": [["Pr", "2b", 0, 0, 0], ["Cr", "2c", "1/3", "2/3", 0.25], ["Te", "2d", "2/3", "1/3", 0.25], ["O", "12i", 0.0089, 0.3747, 0.6452]], "relaxed_in": "r²SCAN+U (U = 1 eV on Cr)", "starting_structure": "a calculated one from the Materials Project"}, "ground_state": {"method": "r²SCAN+U", "program": "our DFT code", "energy_above_hull_meV_per_atom": 0, "magnetic_order_without_4f_moments": "antiferromagnetic"}, "notes_on_the_results": {"notes": ["No barrier is given for interstitial Pr, since DFT didn't settle the saddle in 10 steps from the learned potential's structure. The search ran in the learned potential PET-OMat, in a supercell of 72 atoms that repeats every 10.3 Å, with the crystal's lattice held. The interstitial is made by adding Pr³⁺, against a uniform background charge. A real interstitial may take a lower charge than that. As the potential relaxes it in this supercell, without DFT, the interstitial is at (0.67, 0.33, 0.02), with 6 O at 2.30 to 2.44 Å, 1 Te at 2.81 Å and 1 Cr at 2.90 Å. Energies are counted from the interstitial's lowest form, and the potential's values, in the same supercell, are in brackets. Those values, all of the potential's other figures below and the lengths of the hops come from structures that the potential relaxed and DFT didn't. The hop calculated in r²SCAN+U is one in which 2 atoms move together, by 2.99 and 2.98 Å, with its saddle at 2.16 eV (2.39). DFT's steps broke off before they had settled the saddle at 2.16 eV, so that energy is only the last step's, and is no result. The potential's own energies, on structures that it relaxed and DFT didn't, give 2.39 eV in this supercell. Taken as they stand, DFT's give a path in the ab plane at 2.16 eV. That figure comes from a run that broke down, so it is no result. The potential's own figures are also in doubt, since the top of a hop that may decide the barrier changes from 2.72 to 1.45 eV between supercells of 72 and 216 atoms. Within one search, any second potential only recalculates the energies, with no atom moved, and its figures aren't given here."]}, "run_times": {"this_calculation": ["The learned potential PET-OMat, relaxations and nudged elastic bands for an interstitial's hops, then single points of the smaller cell in MACE-MPA-0 (73 atoms, at least 3 paths, minima and saddles relaxed again with 217 atoms): 28 min on 16 vCPUs (AMD EPYC).", "The learned potential PET-OMat, finite-difference Hessian to precondition DFT's steps, 2 runs (73 atoms): 37 to 38 s each on 4 vCPUs (Intel Xeon).", "Our DFT code, r²SCAN+U single point, 22 runs (73 atoms, 1 k-point, spin-polarised, charged cell): 41 s to 2.4 min each on 4 vCPUs, summing to 26 min.", "Together these used 9.2 vCPU-hours."]}}